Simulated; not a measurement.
{"formula": "Tl3La2ScS6", "space_group": "C2/m", "property": "relaxed structure and formation energy", "method": {"name": "r²SCAN+rVV10", "program": "our DFT code"}, "notes": ["A learned potential took the relaxation's first steps, and DFT finished it. No distortion of lower symmetry was looked for, except any that an order of spins or orbitals brings, so the crystal may be unstable against one.", "The values with spin–orbit coupling rest on a further run, with no atom moved. All the others leave it out. In our tests on six compounds, our DFT code and VASP differed by 0.01 eV per atom on average in the coupling's effect on the formation energy.", "The hull is built from a list of measured and predicted phases of these elements, in the same method. Most of those were relaxed by a learned potential and then loosely by DFT, which in a few left the potential's cell as it was.", "In our tests the cohesive energies of 22 transition metals missed by 0.4 eV per atom on average, and a compound carries its elements' errors in proportion.", "Without spin–orbit coupling, which lowers free atoms of Tl, Pb, Bi and Po, the cohesive energy is too high.", "A label such as Tl1 counts that element's sites, in the structure's order.", "Our list of phases has no other structure of this formula, so none was compared.", "The gap in r²SCAN+rVV10 is typically 20 to 30% too narrow, by our tests."], "structure": {"cell": {"a": 7.111, "b": 12.267, "c": 7.735, "beta": 107.66}, "sites": [["Tl", "2a", 0, 0, 0], ["Tl", "4g", 0, 0.3309, 0], ["La", "4h", 0, 0.1665, 0.5], ["Sc", "2d", 0, 0.5, 0.5], ["S", "4i", 0.2613, 0, 0.7079], ["S", "8j", 0.22, 0.3468, 0.6991]], "relaxed_in": "r²SCAN+rVV10", "before_relaxation": {"source": "a calculated one from the Alexandria database", "space_group": "C2/m", "cell": {"a": 7.168, "b": 12.375, "c": 7.811, "beta": 107.68}, "sites": [["Tl", "2a", 0, 0, 0], ["Tl", "4g", 0, 0.3328, 0], ["La", "4h", 0, 0.1668, 0.5], ["Sc", "2d", 0, 0.5, 0.5], ["S", "4i", 0.2585, 0, 0.7032], ["S", "8j", 0.2198, 0.3462, 0.6966]]}}, "values": {"formation_energy_eV_per_atom": -1.671, "energy_above_hull_meV_per_atom": 32, "cohesive_energy_eV_per_atom": 4.85, "band_gap_eV": 1.69, "gap_is_direct": false, "least_direct_gap_eV": 2.01, "density_g_per_cm3": 5.83, "volume_Å3_per_atom": 26.79, "magnetic_order": "none", "formation_energy_with_spin_orbit_eV_per_atom": -1.633, "band_gap_with_spin_orbit_eV": 1.65, "least_direct_gap_with_spin_orbit_eV": 1.88, "dimensions_of_bonding": 3, "is_polar": false, "nearest_neighbours_Å": {"Sc–S": 2.63, "La–S": 2.87, "Tl–S": 3.16}, "neighbours": {"Tl1": "6 S (4 at 3.18 and 2 at 3.33 Å) [TlS₆ octahedron, angles 73 to 107°]", "Tl2": "6 S (2 at 3.16, 2 at 3.18 and 2 at 3.36 Å) [TlS₆ octahedron, angles 73 to 103°]", "La": "6 S (4 at 2.87 and 2 at 2.90 Å) [LaS₆ octahedron, angles 79 to 96°]", "Sc": "6 S (4 at 2.63 and 2 at 2.67 Å) [ScS₆ octahedron]", "S1": "1 Sc at 2.67 Å, 2 La at 2.90 Å and 3 Tl (2 at 3.16 and 1 at 3.33 Å)", "S2": "1 Sc at 2.63 Å, 2 La at 2.87 Å and 3 Tl (2 at 3.18 and 1 at 3.36 Å)"}, "lowest_mixture_of_other_formulas": [{"formula": "TlLa5S8", "space_group": "I-4", "share_of_atoms": 0.467, "formation_energy_eV_per_atom": -2.313, "structure_is_from": "the Materials Project"}, {"formula": "Tl3ScS3", "space_group": "P2_1/m", "share_of_atoms": 0.467, "formation_energy_eV_per_atom": -1.105, "structure_is_from": "Alexandria"}, {"formula": "TlScS2", "space_group": "P6_3/mmc", "share_of_atoms": 0.067, "formation_energy_eV_per_atom": -1.608, "structure_is_from": "the Materials Project"}], "energy_above_that_mixture_meV_per_atom": 32}, "notes_on_the_results": {"notes": ["Through its 6 S, each Tl shares edges with 6 Tl, 4 La and 2 Sc, and corners with 4 La and 2 Sc. Through its 6 S, La shares edges with 6 Tl, 3 La and 3 Sc, and corners with 6 Tl. Through its 6 S, Sc shares edges with 6 Tl and 6 La, and corners with 6 Tl.", "The formation energy is relative to hcp Tl, double hcp La, hcp Sc (ferromagnetic in r²SCAN+rVV10, unlike the real metal; the moments lower that metal by about 40 meV per Sc atom) and orthorhombic S₈.", "No moments survive from a start with parallel spins.", "The band gap is indirect, from the zone-boundary point k = (0, 0, 0.5) to a point near k = (0.64, 0, −0.49). The least direct gap lies at the zone-boundary point k = (0, 0, 0.5). Here k is in the reciprocal axes of the conventional cell."], "on_the_method": {"known_error": "On compounds with a large volume per atom in our tests, it missed measured formation enthalpies by 0.06 eV per atom and volumes by 1.7% on average. Its competing phases and elements may have used any of our builds. Put on one zero, their energies agreed within 0.13 meV per atom in nine of ten, but about one magnetic run in fifty ended in another state."}}, "run_times": {"relaxation_and_ground_state": ["The learned potential PET-MAD, first guess at the structure, which DFT may not use (12 atoms): 11 s on 4 vCPUs (AMD EPYC).", "Our DFT code, r²SCAN+rVV10 single point, 2 runs (12 atoms): 14 s (30 k-points, spin-polarised) and 15 s (3×3×3 k-mesh) on 4 vCPUs (Intel Xeon).", "Our DFT code, r²SCAN+rVV10 relaxation, 2 runs (12 atoms): 11 s (135 k-points, 3 steps) and 14 s (30 k-points, 6 steps) on 16 vCPUs.", "Our DFT code, r²SCAN+rVV10 single point with band energies (12 atoms, 30 k-points, bands at 77 k-points): 8 s on 16 vCPUs (Intel Xeon).", "Our DFT code, r²SCAN+rVV10 single point with band energies (12 atoms, 30 k-points, bands at 26 k-points): 23 s on 4 vCPUs (Intel Xeon).", "Our DFT code, r²SCAN+rVV10+SOC single point with band energies (12 atoms, 3×3×3 k-mesh, bands at 11 k-points): 17 s on 16 vCPUs (Intel Xeon).", "Together these used 18 vCPU-minutes."]}}